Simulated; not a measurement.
{"reaction": "Ir(EtCp)(chd) + NH3 → Ir(NH2)(chd) + EtCpH", "what": "Exchange of EtCp in (1,3-cyclohexadiene)(ethylcyclopentadienyl)iridium with NH3, in the gas", "ligands": {"EtCp": "ethylcyclopentadienyl", "chd": "1,3-cyclohexadiene", "NH2": "amido"}, "about": "Each species is calculated as one uncharged molecule in vacuum, in its lowest form found, whatever its form in a real solid, liquid or vapour. Molecules are chosen to fill series, and some have never been made.", "series": ["Exchange of X in Ir(chd)X with NH3, in the gas"], "method": {"program": "The DFT code, in Gaussian basis sets, with all electrons and scalar relativity (X2C).", "structures": "Shapes, conformers and spins were searched with the learned potential OrbMol-v2. The lowest few of each spin were then relaxed in PBE0-D3(BJ), which also gave the harmonic vibrations. That used x2c-TZVPPall on C and H, and the energies' basis on other atoms.", "energies": "Single points on those structures, each with a search for lower electronic states, in x2c-TZVPPall (quadruple zeta from K on) with added diffuse functions, and with no counterpoise correction. Open shells are unrestricted, and so is a singlet where that lowers it. Each species has the spin that is lowest in ωB97M-V, which is the main method. ωB97M(2) is a double hybrid. Its second-order term can fail badly for a partly filled d shell, above all in the first row.", "CCSD(T)": "On restricted Hartree–Fock orbitals, in x2c-TZVPPall, plus MP2's change on going to x2c-QZVPPall with added diffuse functions. Hf to Hg instead have cc-pwCVTZ-PP and cc-pwCVQZ-PP, with core potentials. The valence is correlated, with any shells just under it, and the rest is frozen. It isn't extrapolated to a complete basis.", "thermal_terms": "An ideal gas at 1 bar, of rigid rotors with PBE0-D3(BJ)'s unscaled harmonic vibrations. The entropy of modes under about 100 cm⁻¹ is damped by Grimme's formula. Only one conformer counts, so entropies and free energies of floppy molecules are rough. All the methods share these terms, and the spin–orbit shift.", "charges_and_bond_orders": "Intrinsic charges and spin populations come from the DFT code's own form of intrinsic atomic orbitals, and bond orders are Wiberg–Mayer indices in similar orbitals.", "spin_orbit_coupling": "Its shift is that of self-consistent two-component PBE0, in a triple-zeta basis with spin–orbit core potentials on heavy atoms. A light degenerate radical has its first-order lowering instead, and a free F, Cl or Br atom has its hydride's shift plus that lowering (an atom's from the DFT code's built-in PBE atom)."}, "check_against_measurements": "This reaction counts as unchecked, as the check had too few cases like it. On 30 measured exchange enthalpies (nearly all the mean, per ligand, of replacing all of a centre's halides, methyls or hydrides with HF or water), ωB97M-V is off by a mean of 5 kJ/mol (11%), and passes the marks that were set beforehand.", "check_of_the_search": "Of 139 random reactions that were searched again, with 2.5 times the effort and other random starts, 0 of 263 species and 2 of 32 saddles came out over 4 kJ/mol lower. The largest fall in a barrier was 41 kJ/mol (13%). The reaction enthalpies moved by a mean of 0.1 kJ/mol (0.04%). That leaves out 1 whose repeat hadn't ended.", "products_less_reactants": {"enthalpy_at_298_K_kJ_per_mol": {"ωB97M-V": 203.4, "PBE0-D3(BJ)": 193.3, "r²SCAN-D4": 175.4, "ωB97M(2)": 219.5, "CCSD(T)": 196.3}, "agreement": "The 5 values agree on its sign. They span 44 kJ/mol, or 22% of ωB97M-V's.", "its_parts_kJ_per_mol": {"ωB97M-V electronic energy": 207.2, "spin–orbit shift": -0.5, "PBE0-D3(BJ) zero-point energy": -0.9, "heating to 298 K": -2.4}, "PBE0-D3(BJ)_entropy_at_298_K_J_per_mol_K": 49, "ωB97M-V_Gibbs_energy_at_1_bar_kJ_per_mol": {"298 K": 189, "500 K": 178, "700 K": 167}, "D3(BJ)_dispersion's_part_of_PBE0's_value_kJ_per_mol": 18.5}, "barrier": {"path": "One step, in the reactant's spin, in which one molecule of the co-reactant binds to the centre, and passes a hydrogen to the leaving ligand's donor atom. No other mechanism was searched, and one may be faster. Any complex of the two reactants isn't calculated here. Where a Lewis acid meets a base such as NH3 or H2O, the barrier from their complex can be higher by 100 kJ/mol or more.", "search": "It's the lowest found in 32 tries with the learned potential OrbMol-v2, refined in PBE0-D3(BJ). It was followed downhill to both sides in PBE0-D3(BJ) too.", "check_against_measurements": "This kind of step is unchecked, as the check had no such case. A check on 9 measured activation energies (of β-hydride elimination from alkyls of B, Al and Ga, and of the decay of SiH4, Si2H6 and GeH4) missed its marks, as only 5 gave a saddle in PBE0. With ωB97M-V added for such saddles, 9 of the same cases give one, and ωB97M-V is off by a mean of 10 kJ/mol (6.3%), and most on Si2H6, whose saddle lies under its products. Its changes between like molecules are 83% off, and too few are clear for a verdict.", "notes": ["In enthalpy the saddle lies below the separate products, so parting those takes more than this barrier."], "from_the_separate_reactants_to_the_saddle_without_tunnelling": {"enthalpy_at_298_K_kJ_per_mol": {"ωB97M-V": 178.4, "PBE0-D3(BJ)": 150.0, "r²SCAN-D4": 127.6, "ωB97M(2)": 176.8, "CCSD(T)": 168.3}, "agreement": "The 5 values agree on its sign. They span 51 kJ/mol, or 28% of ωB97M-V's.", "its_parts_kJ_per_mol": {"ωB97M-V electronic energy": 189.0, "spin–orbit shift": -1.2, "PBE0-D3(BJ) zero-point energy": -5.2, "heating to 298 K": -4.2}, "PBE0-D3(BJ)_entropy_at_298_K_J_per_mol_K": -152, "ωB97M-V_Gibbs_energy_at_1_bar_kJ_per_mol": {"298 K": 224, "500 K": 256, "700 K": 288}, "D3(BJ)_dispersion's_part_of_PBE0's_value_kJ_per_mol": -10.5}, "saddle_in_PBE0-D3(BJ)": {"imaginary_wavenumber_cm⁻¹": 1230, "breaking": [{"bond": "N–H", "length_Å": 1.371, "order": 0.39}, {"bond": "Ir–C", "length_Å": 3.06, "order": 0.03}], "forming": [{"bond": "C–H", "length_Å": 1.328, "order": 0.47}, {"bond": "Ir–N", "length_Å": 2.042, "order": 0.55}], "moving_hydrogen's_intrinsic_charge_e": 0.24, "centre's_intrinsic_charge_e": 0.68, "atoms_Å": "Ir 0.000 0.000 0.000; C -0.528 0.071 3.013; C -1.716 -0.735 2.883; C -3.015 -0.438 3.555; C -3.710 0.798 2.988; C -1.504 -1.708 1.938; C -0.141 -1.659 1.488; C 0.478 -0.562 2.143; H -0.252 0.533 3.956; H -2.846 -0.292 4.627; H -3.675 -1.304 3.457; H -4.660 0.981 3.494; H -3.909 0.672 1.922; H -3.087 1.686 3.106; H -2.250 -2.406 1.582; H 0.379 -2.496 1.043; H 1.546 -0.462 2.289; C 2.301 -0.046 -1.871; C 1.416 1.084 -2.410; C -0.014 0.907 -1.956; C -0.633 -0.367 -1.983; C 0.191 -1.446 -1.529; C 1.478 -1.033 -1.082; H 2.816 -0.569 -2.685; H 3.080 0.355 -1.220; H 1.779 2.052 -2.062; H 1.450 1.117 -3.505; H -0.665 1.760 -2.124; H -1.686 -0.516 -2.187; H -0.208 -2.442 -1.394; H 2.054 -1.772 -0.530; N -0.579 1.682 1.002; H -0.837 1.081 2.207; H 0.232 2.214 1.300; H -1.182 2.321 0.496"}}, "rates": {"method": "Transition-state theory for this one path, with no tunnelling or recrossing, for a free precursor molecule in 100 Pa of the co-reactant. It's capped where the step or its reverse would outrun the collisions of hard spheres 5 Å across. Where the two bind by over about 90 kJ/mol, most of the precursor can be held as their complex, and reacts more slowly than this. It's the forward rate alone, in the high-pressure limit, so a small molecule at a reactor's pressure can be far slower, and a surface far faster. The rates aren't checked against measurements, and an error of 10 kJ/mol changes one 8-fold at 300 °C. The methods share their entropies, whose error can be tenfold too, and isn't in the spread.", "200 °C": {"log10_of_the_rate_per_s": {"ωB97M-V": -17.8, "PBE0-D3(BJ)": -14.7, "r²SCAN-D4": -12.2, "ωB97M(2)": -17.6, "CCSD(T)": -16.7}, "spread_across_methods_in_powers_of_ten": 5.6, "in_ωB97M-V": {"set_by": "the saddle", "ΔH_kJ_per_mol": 179, "log10_of_the_prefactor_of_exp(−ΔH/RT)_per_s": 1.9}}, "300 °C": {"log10_of_the_rate_per_s": {"ωB97M-V": -14.3, "PBE0-D3(BJ)": -11.7, "r²SCAN-D4": -9.7, "ωB97M(2)": -14.2, "CCSD(T)": -13.4}, "spread_across_methods_in_powers_of_ten": 4.6, "in_ωB97M-V": {"set_by": "the saddle", "ΔH_kJ_per_mol": 179, "log10_of_the_prefactor_of_exp(−ΔH/RT)_per_s": 2.0}}, "400 °C": {"log10_of_the_rate_per_s": {"ωB97M-V": -11.9, "PBE0-D3(BJ)": -9.7, "r²SCAN-D4": -7.9, "ωB97M(2)": -11.7, "CCSD(T)": -11.1}, "spread_across_methods_in_powers_of_ten": 3.9, "in_ωB97M-V": {"set_by": "the saddle", "ΔH_kJ_per_mol": 180, "log10_of_the_prefactor_of_exp(−ΔH/RT)_per_s": 2.1}}}, "species": [{"species": "Ir(EtCp)(chd)", "name": "(1,3-cyclohexadiene)(ethylcyclopentadienyl)iridium", "formula": "C13H17Ir", "spin": "singlet", "spins_tried": ["singlet", "triplet"], "starts_relaxed": {"by the learned potential": 62, "by DFT, until clearly higher": 5}, "in_PBE0-D3(BJ)": {"bonds_to_the_centre": [{"ligand": "EtCp", "count": 1, "binds": "by 5 of its 5 possible donor atoms", "distances_Å": {"Ir–C": [2.177, 2.182, 2.202, 2.246, 2.247]}, "sum_of_those_bonds'_orders": 1.39, "ligand's_intrinsic_charge_e": -0.35}, {"ligand": "chd", "count": 1, "binds": "by 4 of its 4 possible donor atoms", "distances_Å": {"Ir–C": [2.104, 2.105, 2.121, 2.123]}, "sum_of_those_bonds'_orders": 1.97, "ligand's_intrinsic_charge_e": -0.41}], "angles_degrees": {"EtCp–Ir–chd": [175]}, "centre's_charge_e": {"intrinsic": 0.76, "Bader": 0.54}, "dipole_moment_D": 1.1, "highest_filled_level_eV": -5.66, "orbital_gap_eV": 5.46, "zero_point_energy_kJ_per_mol": 699.5, "entropy_at_298_K_J_per_mol_K": 473, "strongest_harmonic_infrared_bands_[cm⁻¹,km/mol]": [[837, 26], [3015, 30], [3030, 154], [3088, 36], [3138, 72]], "atoms_Å": "Ir 0.000 0.000 0.000; C -0.084 0.436 2.131; C -1.419 0.202 1.672; C -2.571 1.151 1.741; C -2.181 2.618 1.703; C -1.488 -1.153 1.225; C -0.211 -1.753 1.391; C 0.663 -0.770 1.931; H 0.287 1.346 2.573; H -3.127 0.945 2.663; H -3.256 0.926 0.919; H -3.066 3.254 1.723; H -1.611 2.841 0.800; H -1.564 2.888 2.562; H -2.369 -1.631 0.826; H 0.055 -2.765 1.133; H 1.704 -0.914 2.177; C 1.732 2.075 -1.420; C 0.299 2.526 -1.700; C -0.648 1.366 -1.491; C -0.352 0.085 -2.072; C 0.988 -0.339 -1.827; C 1.740 0.609 -1.048; H 2.379 2.245 -2.288; H 2.163 2.648 -0.596; H 0.016 3.344 -1.033; H 0.197 2.912 -2.721; H -1.701 1.635 -1.475; H -1.080 -0.556 -2.554; H 1.342 -1.321 -2.111; H 2.688 0.244 -0.663"}}, {"species": "NH3", "name": "ammonia", "formula": "H3N", "smiles": "N", "spin": "singlet"}, {"species": "Ir(NH2)(chd)", "name": "amido(1,3-cyclohexadiene)iridium", "formula": "C6H10IrN", "spin": "singlet", "spins_tried": ["singlet", "triplet"], "starts_relaxed": {"by the learned potential": 54, "by DFT, until clearly higher": 4}, "in_PBE0-D3(BJ)": {"bonds_to_the_centre": [{"ligand": "NH2", "count": 1, "distances_Å": {"Ir–N": 1.886}, "bond_order": 0.9, "relaxed_force_constant_N_per_m": 405, "ligand's_intrinsic_charge_e": -0.34}, {"ligand": "chd", "count": 1, "binds": "by 4 of its 4 possible donor atoms", "distances_Å": {"Ir–C": [2.076, 2.076, 2.124, 2.124]}, "sum_of_those_bonds'_orders": 2.24, "ligand's_intrinsic_charge_e": -0.18}], "angles_degrees": {"N–Ir–chd": [166]}, "centre's_charge_e": {"intrinsic": 0.52, "Bader": 0.54}, "dipole_moment_D": 0.24, "highest_filled_level_eV": -5.8, "orbital_gap_eV": 5.02, "zero_point_energy_kJ_per_mol": 397.0, "entropy_at_298_K_J_per_mol_K": 375, "strongest_harmonic_infrared_bands_[cm⁻¹,km/mol]": [[411, 64], [655, 48], [724, 49], [1044, 26], [3040, 69]], "atoms_Å": "Ir 0.000 0.000 0.000; N 0.317 0.953 -1.597; H 1.136 0.714 -2.142; H -0.199 1.696 -2.041; C -1.803 1.010 2.061; C -2.623 -0.025 1.279; C -1.707 -1.017 0.601; C -0.591 -1.566 1.307; C 0.165 -0.612 2.027; C -0.325 0.726 1.917; H -2.004 2.017 1.689; H -2.069 1.010 3.124; H -3.233 0.465 0.519; H -3.315 -0.564 1.936; H -2.181 -1.670 -0.126; H -0.225 -2.572 1.153; H 1.132 -0.860 2.444; H 0.338 1.509 2.274"}}, {"species": "EtCpH", "name": "1-ethylcyclopentadiene", "formula": "C7H10", "smiles": "CCC1=CC=CC1", "spin": "singlet"}], "run_times": ["search over shapes, conformers and spins, with the learned potential OrbMol-v2, 4 runs (4 to 31 atoms): 11 to 451 s each on 4 vCPUs (AMD EPYC).", "PBE0-D3(BJ) relaxations and vibrations, in the DFT code (31 atoms): 825 s on 16 vCPUs (AMD EPYC).", "single points in four functionals, with PBE0's charges and bond orders, in the DFT code, 2 runs (31 to 35 atoms): 257 to 313 s each on 16 vCPUs (AMD EPYC).", "PBE0-D3(BJ) relaxations and vibrations, in the DFT code (4 atoms): 7 s on 4 vCPUs (AMD EPYC).", "single points in four functionals, with PBE0's charges and bond orders, in the DFT code (4 atoms): 15 s on 4 vCPUs (AMD EPYC).", "PBE0-D3(BJ) relaxations and vibrations, in the DFT code, 2 runs (17 to 18 atoms): 26 to 629 s each on 8 vCPUs (AMD EPYC).", "single points in four functionals, with PBE0's charges and bond orders, in the DFT code, 2 runs (17 to 18 atoms): 40 to 406 s each on 8 vCPUs (AMD EPYC).", "PBE0 single points without and with spin–orbit coupling, in the DFT code, 2 runs (31 to 35 atoms): 25 to 32 s each on 16 vCPUs (AMD EPYC).", "CCSD(T) in a triple-zeta basis, and MP2 in a quadruple-zeta one, in the DFT code (31 atoms): 117 s on one H200.", "PBE0 single points without and with spin–orbit coupling, in the DFT code, 2 runs (4 to 17 atoms): 3 to 6 s each on 4 vCPUs (AMD EPYC).", "CCSD(T) in a triple-zeta basis, and MP2 in a quadruple-zeta one, in the DFT code (4 atoms): 3 s on 4 vCPUs (AMD EPYC).", "PBE0 single points without and with spin–orbit coupling, in the DFT code (18 atoms): 17 s on 8 vCPUs (AMD EPYC).", "CCSD(T) in a triple-zeta basis, and MP2 in a quadruple-zeta one, in the DFT code (18 atoms): 347 s on 32 vCPUs (AMD EPYC).", "CCSD(T) in a triple-zeta basis, and MP2 in a quadruple-zeta one, in the DFT code (17 atoms): 94 s on 16 vCPUs (AMD EPYC).", "search for the saddle point, with the learned potential OrbMol-v2 (35 atoms): 1,120 s on 4 vCPUs (AMD EPYC).", "PBE0-D3(BJ) saddle search and vibrations, in the DFT code (35 atoms): 1,376 s on 16 vCPUs (AMD EPYC).", "CCSD(T) in a triple-zeta basis, and MP2 in a quadruple-zeta one, in the DFT code (35 atoms): 154 s on one H100."]}